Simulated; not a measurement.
{"formula": "AmCl3·6H2O", "space_group": "P2/c", "property": "orbital make-up of the electronic states", "method": {"name": "r²SCAN+rVV10, with Löwdin's projections of the states", "program": "our DFT code", "known_error": "In our tests on 61 crystals, our DFT code and VASP agreed within 0.05 eV on a centre and 1 point on a share nine times in ten, but another choice of orbitals often changes a share by 10 to 60% of itself, and typically moves a centre by 0.1 eV, or by 0.3 for an early metal's d and 0.7 for a metal's p."}, "notes": ["Our DFT code projects the states on free atoms' orbitals, made orthogonal by Löwdin's method, and our own script averages over energy, so counts and shares are approximate.", "A shell's centre is the mean energy of the middle 80% of its filled states, over all its element's atoms, and its marks are the means around their 10% and 90% points. Its count includes its share of the bonds, so a formally empty shell has one too.", "What a shell has below the lowest energy that is counted, as in the 2s bands of N, O and F, is left out, so its count can be short.", "Energies are from the valence-band top, and states are counted down to −12 eV. A shell may have gaps between its marks, so its centre is a mean and needn't be a level. Weight in a distant band can pull a mark far out, and the centre too.", "In reality the 5f states of Am are much changed by spin–orbit coupling and by correlation, which are left out, so their figures are only a rough guide.", "The shares of the highest filled and the lowest empty state are means over any states that are degenerate with them. Those within 0.3 eV can differ, since a flatter band nearby can outweigh that state.", "The rest of the states lies in shells that aren't named, such as most elements' outer s, or in no orbital, as between the atoms. Most metals' empty p shells aren't projected on, so their neighbours' counts and shares take in part of that weight.", "The d shell of Am is wide enough to take in part of the neighbours' states, so its weight in the filled states can be too high.", "The remaining notes are on the crystal's structure and ground state.", "Nearly all the compounds of Am from which the hull is built are copies of like elements' compounds, so a missing competing phase is likelier than usual.", "A partly filled 5f shell has several states in r²SCAN, and a calculation can end in one that is up to 0.1 eV per atom above the lowest, with another gap and another ranking of the magnetic orders. In our tests against measurement, r²SCAN bound trivalent americium too weakly, by about 0.8 eV for each Am atom, and tetravalent by 0.4. So it can make americium divalent where it really isn't.", "The ground state's moments on americium are the spins alone, without the orbital moments that spin–orbit coupling brings. In trivalent americium, the usual kind, the orbital moment cancels the spin, so americium may really have no moment.", "r²SCAN puts the filled 5f levels of americium too high and the empty ones too low, so the real gap may be much wider than r²SCAN's, as it was by 1.5 to 2 eV in our tests of three dioxides.", "The ground state's two gaps alone don't show whether spin–orbit coupling has inverted the bands.", "With spin–orbit coupling a gap in r²SCAN+rVV10 is usually too narrow, unless the bands are inverted, so it needn't be nearer the real one than the gap without.", "r²SCAN+rVV10 can choose the wrong magnetic order, or give one to a crystal that really has none."], "caution": "The crystal's structure or ground state is in some doubt; see the notes after the results.", "structure": {"cell": {"a": 7.969, "b": 6.422, "c": 12.052, "beta": 127.75}, "sites": [["Am", "2e", 0, 0.1463, 0.25], ["O", "4g", 0.0567, 0.4207, 0.1371], ["O", "4g", 0.2657, 0.0372, 0.2187], ["O", "4g", 0.3327, 0.3145, 0.4385], ["H", "4g", 0.0289, 0.4522, 0.893], ["H", "4g", 0.1996, 0.467, 0.1754], ["H", "4g", 0.2535, 0.0843, 0.1366], ["H", "4g", 0.3308, 0.1001, 0.7406], ["H", "4g", 0.3718, 0.3519, 0.5301], ["H", "4g", 0.4643, 0.2632, 0.4585], ["Cl", "2f", 0.5, 0.6118, 0.25], ["Cl", "4g", 0.2153, 0.173, 0.9504]], "relaxed_in": "r²SCAN+rVV10", "starting_structure": "a guess, made by putting other elements into another crystal's structure, with its cell estimated from like compounds, by learned potentials and a fit to DFT's volumes"}, "values": {"filled_shells": {"Am 6d": {"electrons_per_atom": 1.1, "centre_eV": -4.42, "lower_mark_eV": -7.0, "upper_mark_eV": -2.4}, "Am 5f": {"electrons_per_atom": 6.2, "centre_eV": -0.42, "lower_mark_eV": -1.8, "upper_mark_eV": 0.0}, "O 2p": {"electrons_per_atom": 4.9, "centre_eV": -5.37, "lower_mark_eV": -8.8, "upper_mark_eV": -2.6}, "H 1s": {"electrons_per_atom": 0.4, "centre_eV": -8.02, "lower_mark_eV": -9.0, "upper_mark_eV": -5.0}, "Cl 3p": {"electrons_per_atom": 5.5, "centre_eV": -2.38, "lower_mark_eV": -3.5, "upper_mark_eV": -2.0}}, "shares_within_0.3_eV_of_the_valence_band_top_percent": {"Am 5f": 93, "O 2p": 3, "Cl 3p": 2, "the rest": 1}, "shares_within_0.3_eV_of_the_conduction_band_bottom_percent": {"Am 5f": 91, "O 2p": 3, "Cl 3p": 2, "Am 6d": 1, "the rest": 1}, "shares_of_the_highest_filled_state_percent": {"Am 5f": 91, "Cl 3p": 5, "O 2p": 3, "the rest": 1}, "shares_of_the_lowest_empty_state_percent": {"Am 5f": 92, "O 2p": 3, "Cl 3p": 2, "Am 6d": 1, "H 1s": 1, "the rest": 2}, "other_spins_edge_below_the_valence_band_top_eV": 1.86, "other_spins_edge_above_the_conduction_band_bottom_eV": 2.6, "top_and_bottom_have_opposite_spins": false}, "ground_state": {"method": "r²SCAN+rVV10", "program": "our DFT code", "energy_above_hull_meV_per_atom": 0, "magnetic_order": "ferromagnetic", "kind_of_order_is_decided_in_this_method": false}, "notes_on_the_results": {"notes": ["The remaining notes are on the crystal's structure and ground state.", "The magnetic order is undecided, since the lowest states are too close to rank with confidence."]}, "run_times": {"this_property": ["Our DFT code, r²SCAN+rVV10 single point with density of states (44 atoms, 60 k-points, 378-point k-mesh for the density of states, spin-polarised): 4.5 min on 16 vCPUs (Intel Xeon)."]}}